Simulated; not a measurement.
{"formula": "Ca2Ni4PtGe3", "space_group": "P-4m2", "property": "optical response and colour of a metal", "method": {"name": "r²SCAN", "program": "dft", "known_error": "In our tests on 21 metals, its reflectance near 633 nm missed the measured one by 4 percentage points in the median, but by 19 to 28 in copper, TiN and AuAl₂, and in an earlier test by 38 in VN."}, "notes": ["The spectrum is that of independent particles, without local fields or spin–orbit coupling. The free electrons' damping isn't calculated, but taken as 0.1 eV. The transitions between bands are smeared by 0.1 eV, and their lifetimes, which would smooth peaks and dips, are left out.", "A reflectance is a flat surface's at normal incidence, and the colour is that of its mirror reflection in daylight. They and ε are means over polarisations. The film is free-standing and has that mean ε, and the sunlight is AM1.5G. The sphere is far smaller than the wavelength, and a value for a range is a mean over photon energy.", "The lowest plasmon is taken as the first energy at which ε₁ rises through zero with an ε₂ under 2, or under 5 if that zero is sharp. The strongest peak of energy loss can lie far higher. Over 8 eV ε₁ often grazes zero, so the plasmon can be many eV wide, and another zero could have counted. Its energy hasn't been tested against measurement."], "values": {"unscreened_plasma_energy_of_free_electrons_eV": 4.66, "least_unscreened_plasma_energy_over_polarisations_eV": 3.27, "polarisation_of_plasmon_and_onset": "across c", "lowest_plasmon_eV": 14.35, "interband_onset_eV": null, "reflectance_percent": {"450 nm": 52, "550 nm": 54, "633 nm": 60, "650 nm": 62}, "permittivity_at_633_nm": {"ε1": -7.4, "ε2": 13}, "interband_ε2": {"0.5 eV": 48, "0.75 eV": 33, "1 eV": 23, "1.25 eV": 25, "1.5 eV": 21, "2 eV": 13, "3 eV": 8.4, "5 eV": 7.0}, "plasmonic_quality_−ε1/ε2_at_633_nm": 0.55, "colour_CIELAB": {"L*": 79, "a*": 3, "b*": 4, "C*": 5}, "sunlight_absorbed_by_an_opaque_piece_percent": 37, "daylight_through_a_10_nm_film_percent": 34, "width_of_hyperbolic_range_eV": 0.0, "absorption_of_a_small_sphere_in_water_um2_per_um3": {"400 to 700 nm": 24, "700 to 1350 nm": 5.8}, "mean_interband_ε2_from_800_to_2500_nm": 28}, "structure": {"cell": {"a": 4.05, "c": 9.879}, "sites": [["Ca", "2g", 0, 0.5, 0.2502], ["Ni", "1a", 0, 0, 0], ["Ni", "1b", 0.5, 0.5, 0], ["Ni", "2g", 0, 0.5, 0.6412], ["Pt", "1c", 0.5, 0.5, 0.5], ["Ge", "1d", 0, 0, 0.5], ["Ge", "2g", 0, 0.5, 0.8766]], "relaxed_in": "r²SCAN", "starting_structure": "a calculated one from the Alexandria database"}, "ground_state": {"method": "r²SCAN", "program": "dft", "energy_above_hull_meV_per_atom": 89, "magnetic_order": "none"}, "notes_on_the_results": {"notes": ["The free electrons' plasma energy is 4.66 eV (5.2 across c and 3.3 along c). The plasmon is given for light polarised across c, where the crystal conducts best. That polarisation's ε₁ first rises through zero at 4.20 eV, but with an ε₂ of 5.5 that is too damped to count as a plasmon. The lowest zero that is sharp, or has little loss, is the plasmon at 14.35 eV.", "Up to 8 eV, the mean ε₂ of the transitions between bands has local peaks of 7.6 at 4.8 eV and 5.9 at 7.1 eV. For light polarised across c, the ε₂ of the transitions between bands is already over 1 at 0.3 eV, the lowest energy that is looked at, so no onset is given. A clear window, in which it stays under 1 just above the plasmon, is looked for only where the plasmon lies under 5 eV.", "At 633 nm, depending on the polarisation, it reflects 58% across c and 66% along c, a contrast of 9 points by the unrounded values.", "The absorption of a small sphere of it in water has no strong, clear peak between 0.5 and 5 eV, but rises to 65 μm² per μm³ by 5 eV. The sphere's plasmon needs ε₁ near −3.5 and a small ε₂.", "From 3.20 eV to 4.20 eV, ε₁ is negative for one polarisation and positive for another, and that is the widest of several such stretches. But to count as hyperbolic it has to be larger in size than ε₂ in both, and no such range is 0.05 eV wide. Within that stretch it comes nearest at 3.83 eV, where ε is −1.3 + 6.3i across c and 1.1 + 5.3i along c."]}, "run_times": {"this_property": ["r²SCAN single point with independent-particle optics (10 atoms, 384 k-points, 192-point k-mesh for the optics, 165 bands, k·p interpolation between the k-points): 3.0 min on 4 vCPUs (Intel Xeon)."]}}